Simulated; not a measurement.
{"formula": "Ag2MgGeS4", "space_group": "I-4", "property": "doping limits", "method": {"name": "r²SCAN supercells of the charged native defects, at one k-point, corrected for their size, and set against HSE06's band edges", "program": "VASP 6.6.1, with our DFT code for the band edges and the permittivity, and pydefect 0.10.1 for the correction", "known_error": "Where two crystals' limits differed by 0.75 eV or more, the one with the lower value had reached the higher measured carrier density in 26 of 26 p-type pairs, mostly against three oxides, and 36 of 47 n-type ones, and in wide gaps the limits can be too hopeful by 0.7 eV or more."}, "notes": ["The limits are from vacancies of Ag, Mg, Ge and S; interstitial Ag, Mg, Ge and S; the antisites S on Ag, S on Mg, S on Ge, Ag on S, Mg on S, Mg on Ag, Ge on Ag, Ge on Mg, Ag on Mg, Mg on Ge and Ge on S. Net charges are in brackets, with any spin. With its electrons paired, each is taken at its usual charges, or, if it has none, at growing charges of both signs, up to one that is too great for it, and beyond 4 only as far as its ions' full charges lead. Unpaired electrons are tried where one of those states has a level for them. A listed state needn't be the defect's stable one anywhere in the gap, and at a high charge may include carriers that the host traps beside it. The supercell has 48 atoms, and its images lie 10.6 Å apart. There, at one mean-value k-point, away from Γ, VASP relaxed 79 defect structures with PBEsol, and then, with r²SCAN, each defect's best at each charge that it held. A relaxation stops, often at its first step in the second functional, once it is predicted to gain under 4 meV more in the first or 8 meV in the second, and that gain is counted. One that runs out of steps may have up to 50 meV left. The size correction (after Kumagai and Oba) uses a static permittivity of 7.9 to 8.3 by axis.", "A limit is the Fermi level at which the first of these native defects costs nothing, and says nothing of whether a dopant dissolves or is shallow.", "The remaining notes are on the crystal's structure and ground state.", "r²SCAN puts Cu's and Ag's filled d levels too high, so such a compound's gap is typically 0.6 to 1.1 eV too narrow, and can close."], "structure": {"cell": {"a": 5.754, "c": 10.812}, "sites": [["Ag", "2a", 0, 0, 0], ["Ag", "2c", 0, 0.5, 0.25], ["Mg", "2b", 0, 0, 0.5], ["Ge", "2d", 0, 0.5, 0.75], ["S", "8g", 0.217, 0.2689, 0.6314]], "relaxed_in": "r²SCAN", "starting_structure": "a calculated one, made by putting other elements into a structure from the Materials Project or the Crystallography Open Database and relaxing it with the learned potential PET-OMat"}, "values": {"host_band_gap_eV": 2.43, "p_type_limit_above_valence_band_eV": 0.49, "n_type_limit_below_conduction_band_eV": 0.85, "growth_for_these_limits": "the best for each doping"}, "ground_state": {"method": "r²SCAN", "program": "our DFT code", "energy_above_hull_meV_per_atom": 3, "magnetic_order": "none"}, "notes_on_the_results": {"notes": ["Aligned by the mean electrostatic potential, HSE06's valence-band top lies 0.50 eV below r²SCAN's, and its conduction-band bottom 0.19 eV above r²SCAN's, whose gap is 1.73 eV with the supercell's settings. The chemical potentials are bounded by the crystal's competing phases, calculated in our DFT code with r²SCAN at 0 K. Any lower form of its own formula is ignored. These energies put the crystal 3 meV per atom above its competing phases of other formulas, which is within the functional's error, so it is taken as level with them, which narrows the chemical potentials' range or fixes them.", "p-type limit: 0.49 eV, counted from the valence-band top into the gap. With the Fermi level there, Mg on Ag (+) costs nothing. This is with chemical potentials, counted from the elements at 0 K, of −0.26 eV for Ag, −3.45 eV for Mg, −1.27 eV for Ge and 0.00 eV for S, in equilibrium with elemental S, solid Ag₁₀Ge₃S₁₁ (structure by analogy), solid Ag₈GeS₆ from the Materials Project and solid Mg₂GeS₄ from the Materials Project. The limit depends on how stable solid Ag₁₀Ge₃S₁₁ really is, for which only a predicted structure was used.", "In that growth, with the Fermi level at the valence-band top, the formation energies, in the order in which the donors would pin it, are −0.49 eV for Mg on Ag (+), −0.67 eV for Ge on Mg (2+), −0.09 eV for interstitial Ag (+), 0.51 eV for Ge on Ag (3+), 0.77 eV for Ge on Ag (2+, spin 1/2), 0.39 eV for Ge on Mg (+, spin 1/2), 0.82 eV for interstitial Mg (2+), 0.89 eV for the S vacancy (2+), 1.01 eV for interstitial Ge (2+), 1.71 eV for Ag on S (3+), 1.54 eV for Ag on S (2+, spin 1/2), 1.58 eV for S on Ge (2+), 3.22 eV for Mg on S (4+), 0.81 eV for S on Ag (+), 2.46 eV for S on Ag (3+), 1.77 eV for S on Ag (2+, spin 1/2), 0.91 eV for S on Mg (+, spin 1/2), 1.86 eV for S on Mg (2+), 0.98 eV for Ge on Ag (+), 3.14 eV for Mg on S (3+, spin 1/2), 2.41 eV for Mg on S (2+), 1.73 eV for Ag on S (+), 1.88 eV for S on Ge (+, spin 1/2), 1.89 eV for the S vacancy (+, spin 1/2), 2.31 eV for interstitial Ge (+, spin 1/2) and 2.63 eV for interstitial Mg (+, spin 1/2). Where a defect costs more at a greater charge, by these energies it never takes that charge with the Fermi level in the gap. Mg on Ag (+) has 4 S at 2.45 Å, where Ag had 4 S at 2.54 Å.", "n-type limit: 0.85 eV, counted from the conduction-band bottom into the gap. With the Fermi level there, Ag on Mg (−) costs nothing. This is with chemical potentials, counted from the elements at 0 K, of 0.00 eV for Ag, −2.93 eV for Mg, −0.22 eV for Ge and −0.52 eV for S, in equilibrium with elemental Ag, solid Ag₁₀Ge₃S₁₁ (structure by analogy), solid Ag₈GeS₆ from the Materials Project and solid Mg₂GeS₄ from the Materials Project. The limit depends on how stable solid Ag₁₀Ge₃S₁₁ really is, for which only a predicted structure was used.", "In that growth, with the Fermi level at the conduction-band bottom, the formation energies, in the order in which the acceptors would pin it, are −0.85 eV for Ag on Mg (−), −0.57 eV for the Ag vacancy (−), −0.83 eV for the Mg vacancy (2−), 0.09 eV for Mg on Ge (2−), 1.00 eV for S on Mg (2−), 1.55 eV for interstitial S (2−), 3.24 eV for the Ge vacancy (4−), 2.59 eV for the S vacancy (3−, spin 1/2), 0.88 eV for the Mg vacancy (−, spin 1/2), 1.88 eV for the S vacancy (2−), 2.89 eV for the Ge vacancy (3−, spin 1/2), 3.41 eV for Ag on S (3−), 1.15 eV for Mg on Ge (−, spin 1/2), 2.61 eV for Ge on S (2−), 2.93 eV for Ag on S (2−, spin 1/2), 1.61 eV for S on Mg (−, spin 1/2), 1.88 eV for the S vacancy (−, spin 1/2), 4.26 eV for Mg on S (2−), 2.19 eV for interstitial S (−, spin 1/2), 2.32 eV for Ge on S (−, spin 1/2), 2.48 eV for Ag on S (−) and 4.21 eV for Mg on S (−, spin 1/2). Where a defect costs more at a greater charge, by these energies it never takes that charge with the Fermi level in the gap. For S on Mg (4−) and Mg on S (4−) there is only a rough estimate from PBEsol, by which each would pin the Fermi level later. Ag on Mg (−) has 4 S at 2.52 Å, where Mg had 4 S at 2.44 Å.", "HSE06 often falls short in a gap this wide. DD-RSH-CAM, a hybrid whose exact exchange follows the crystal's screening in r²SCAN, puts the band edges 3.1 eV apart, by our DFT code and without spin–orbit coupling. With its edges in place of HSE06's, the same defects would give a p-type limit of 0.92 eV and an n-type limit of 1.07 eV. In our tests on four oxides and nitrides, published n-type limits lay within about 0.2 eV of DD-RSH-CAM's, and three p-type ones between the two hybrids'.", "Interstitial Ge (4+), interstitial Ge (3+), S on Mg (4+) and S on Mg (3+) are left out, since each doesn't hold that charge here, and takes electrons from the valence band or from distant atoms. Whether a defect holds a charge was tested only in PBEsol or r²SCAN, so a state that is left out might be held with the Fermi level between r²SCAN's band edge and HSE06's. The p-type limit lies beyond r²SCAN's own band edge, so such a state could pin the Fermi level sooner. A hole or an electron in a wide orbital that is made of a band's own states is taken to move with that band's edge from r²SCAN to HSE06. The formation energies above include that change, which is 1.01 eV for S on Ag (3+), 0.50 eV for S on Ag (2+, spin 1/2), 1.01 eV for S on Mg (2+), 0.50 eV for Mg on S (3+, spin 1/2) and 0.50 eV for the Mg vacancy (−, spin 1/2)."]}, "run_times": {"this_property": ["Our DFT code, r²SCAN single point (8 atoms, 4×4×4 k-mesh): 7 s on 4 vCPUs (AMD EPYC).", "Our DFT code, HSE06 single point with band energies (8 atoms, 4×4×4 k-mesh, bands at 1 k-point): 36 s on 16 vCPUs (AMD EPYC).", "Our DFT code, r²SCAN single point with band energies (8 atoms, 5×5×5 k-mesh, bands at 4 k-points): 7 s on 4 vCPUs (AMD EPYC).", "Our DFT code, r²SCAN DFPT Γ-point phonons, permittivity and Born charges with their ground state (8 atoms, 75 k-points, further k-points of its own for the field's response): 33 s on 16 vCPUs (AMD EPYC).", "pydefect, finite-size charge corrections, 127 runs: 1 to 4 s each on 4 vCPUs, summing to 4.5 min.", "Our DFT code, r²SCAN DFPT permittivity and Born charges with their ground state (8 atoms, 75 k-points, further k-points of its own for the field's response): 20 s on 16 vCPUs (AMD EPYC).", "Our DFT code, RPA@r²SCAN dielectric matrix at one q-point with its ground state (8 atoms, 4 k-points, 747 empty bands, 150 eV screening cutoff): 18 s on 16 vCPUs (AMD EPYC).", "Our DFT code, DD-RSH-CAM single point (8 atoms, 4×4×4 k-mesh): 33 s on 16 vCPUs (AMD EPYC).", "Our DFT code, DD-RSH-CAM's screened stand-in single point with band energies (8 atoms, 4×4×4 k-mesh, bands at 1 k-point): 40 s on 16 vCPUs (AMD EPYC).", "Its runs, timed or not, include those on the perfect crystal, and any on an element, but not those behind its hull of competing phases."]}}